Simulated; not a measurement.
{"formula": "LaFeZr2N4", "space_group": "Cmcm", "property": "plasma frequency and Fermi velocity", "method": {"name": "r²SCAN", "program": "The DFT code and BoltzTraP2 26.3.1", "known_error": "In our tests on 28 metals, its plasma frequencies missed the measured ones by 13% in the median and were mostly too high, most of all in the magnets Fe and FeSn, at 1.7 and 2.6 times the measured."}, "notes": ["BoltzTraP2 interpolated the bands from 420 irreducible k-points. The sums over the Fermi surface are at 300 K, without spin–orbit coupling, averaged over magnetic domains. The plasma frequency is Drude's, unscreened. All electrons are taken to have one mean free path λ, which isn't calculated. Correlations that make electrons heavier are left out.", "These are the figures of the magnetic order that is given, and can change much with that order.", "The remaining notes are on the crystal's structure and ground state.", "r²SCAN can give a metal moments that are too large, or that the real one lacks, and can choose the wrong order.", "r²SCAN puts the magnetic metals Cr, Fe and Co too low in energy beside many of their compounds, so this crystal's energy above the hull may be too high."], "caution": "The crystal's structure or ground state is in some doubt; see the notes after the results.", "structure": {"cell": {"a": 3.31, "b": 11.16, "c": 11.175}, "sites": [["La", "4c", 0, 0.1023, 0.25], ["Fe", "4c", 0, 0.8397, 0.25], ["Zr", "8f", 0, 0.367, 0.0499], ["N", "4a", 0, 0, 0], ["N", "4c", 0, 0.4342, 0.25], ["N", "8f", 0, 0.2651, 0.6117]], "relaxed_in": "r²SCAN", "starting_structure": "a calculated one from the Alexandria database"}, "values": {"plasma_frequency_eV": 1.59, "rms_fermi_velocity_1e5_m_per_s": 1.67, "resistivity_times_mean_free_path_1e-16_ohm_m2": 36.0, "lowest_plasma_frequency_eV": 0.9, "highest_plasma_frequency_eV": 2.01, "resistivity_times_mean_free_path_along_best_axis_1e-16_ohm_m2": 25.2, "resistivity_times_mean_free_path_along_worst_axis_1e-16_ohm_m2": 100}, "ground_state": {"method": "r²SCAN", "program": "dft", "energy_above_hull_meV_per_atom": 52, "magnetic_order": "antiferromagnetic"}, "notes_on_the_results": {"notes": ["The plasma frequency is 2.01 eV along a, 1.66 along c and 0.90 along b, with a root mean square of 1.59. On their own k-mesh, these sums have 0.45 states per eV and atom at the Fermi level.", "The resistivity times λ is 25.2 × 10⁻¹⁶ Ω m² along a, 29.6 along c and 100 along b, with a harmonic mean of 36.0.", "The remaining notes are on the crystal's structure and ground state.", "A non-collinear magnetic order, of which none was calculated, is likely to be lower.", "In its magnetic order, a distortion strains the crystal by up to 0.2% and shifts atoms by up to 0.02 Å, which is averaged out in the structure that is given."]}, "run_times": {"this_property": ["r²SCAN single point with band energies, 6 runs (32 atoms, 320 k-points, spin-polarised): from 1.7 min (bands at 73 k-points) to 4.3 min (bands at 320 k-points) on 16 vCPUs (AMD EPYC), summing to 18 min.", "BoltzTraP2, band interpolation and Boltzmann transport, 3 runs (32 atoms, 16 bands): from 3 s (73 irreducible k-points) to 4 s (420 irreducible k-points) on 4 vCPUs (Intel Xeon), summing to 10 s.", "Together these used 4.9 vCPU-hours."]}}